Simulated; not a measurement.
{"material": "amorphous SiO₂/largely crystalline HfO₂ with an oxide layer of 50% Dy and 50% Po", "family": "dipole layers between amorphous silica and largely crystalline hafnia", "design": {"dopant": "Dy", "codopant": "Po", "share": 50}, "added_cations_1e14_per_cm2": {"Dy": 3.63, "Po": 3.63}, "method": "Learned potentials made this structure. NEP89 quenched the two films, and PET-MAD relaxed them, and then, with every mass set to 25 u, melted the middle of the stack at 5000 K, held it at 3200 K for 4.5 ps, cooled it to 1400 K in 9 ps and then to 100 K, and relaxed it. r²SCAN in our DFT code at 500 eV (PAW, Γ point, dipole correction) then relaxed it for up to 12 steps, towards 0.12 eV/Å. Atoms tagged 0 stayed where the potentials put them, and those tagged 2 moved as one body. The undoped stacks' and crystalline oxides' values were calculated beforehand in our DFT code, with the same PAW files. A threshold shift is the vacuum step of a blank, which is the same stack with a layer of HfO₂, less this stack's. The learned potential is poor for open 4f shells, so it melted Y in place of Dy, and only the DFT relaxation tells the two apart. There Dy is trivalent, with its 4f electrons held in the core, so their levels are left out of the gap.", "check_against_measurements": "This method missed its check: for six elements, differences between mean shifts were 0.32 V off, where 0.25 was allowed and predicting no change gives 0.44. That supports a large change's direction, and not its size. The other quantities are unchecked. Measured with Dy alone, in other stacks: about −0.25 V from a 1 nm cap, of which an unknown share reached the interface (Van Elshocht et al., Journal of Vacuum Science and Technology B 27, 209, 2009). No measured shift was compared for Po.", "limits": "There is no silicon channel, gate metal or fixed charge, and the layer was put at the interface by hand. The potentials have no explicit long-range electrostatics. PET-MAD's energies favour large dipoles more than r²SCAN's do, so it probably exaggerates differences between layers. The slab's free faces can set its gap. The melt's height is fixed by an assumed volume for each oxide, which the added thickness mostly repeats.", "note": "This is one small glass. Its step scatters from glass to glass by 0.6 to 1.2 V, depending on the layer, so only the mean of many is a prediction. A state's shares are as our DFT code divides it among the atoms, and another division would give other shares.", "caution": "Some of these results are doubtful; see the notes after them.", "zero_of_the_shifts": "The blank only adds HfO₂ to HfO₂, which should shift nothing, yet its vacuum step lies 0.26 ± 0.05 V from that of the stack with no layer, for an unknown cause. So the zero of these shifts is unsure by about that much, and those from the blank were mostly more negative than the measured ones.", "threshold_shift_of_all_cells_V": {"mean": -0.681, "standard_error": 0.073, "cells": 126, "mean_from_the_stack_with_no_layer": -0.402}, "r2SCAN": {"vacuum_step_hafnia_less_silica_eV": 0.298, "slab_gap_eV": 3.209, "highest_filled_state_shares": {"O": 0.95, "Si": 0.0, "Hf": 0.04, "Dy": 0.0, "Po": 0.0}, "lowest_empty_state_shares": {"O": 0.47, "Si": 0.04, "Hf": 0.0, "Dy": 0.0, "Po": 0.48}, "threshold_shift_V": -1.798, "largest_force_left_eV_per_angstrom": 0.108, "dopants": {"Dy": {"effective_coordination_number": 6.1, "oxygen_bond_angstrom": 2.326, "share_of_its_oxygens_on_Si": 0.33, "share_of_its_oxygens_on_Hf": 0.67}, "Po": {"effective_coordination_number": 3.81, "oxygen_bond_angstrom": 2.094, "share_of_its_oxygens_on_Si": 0.5, "share_of_its_oxygens_on_Hf": 0.36}}, "Si_O_Si_bridges": 42, "oxygens_on_one_Si": 12, "O_O_bonds": 0}, "structure_from_the_learned_potentials": {"cell_angstrom": [10.5, 10.5, 29.0], "elements": "O Si O O O O Si O O O Si O O O Si O O Si O Si O Si O O O Si O Si Si O Si Si O O O O Si O O O O O Si O O O O O Si Si Si Si O O O O O O O O Si O O Si Si Si O O Si O Si O O Hf O Hf Hf Hf Hf O Hf O Hf Hf O O Hf O Hf O Hf O Hf O O Hf O O O Hf O Hf O O O O O O O O O O Hf O O O O O O O O O O O Hf Hf Hf O Hf O O Hf O O O O Hf O Hf O Hf O O O O Dy O O O Po O Po Po O O O O O Dy O O O Dy Dy Po O", "tags": "0101000010011010010001010111010000100011110111101101010110111110100100111122112212211212121122221111122122211221212221111222122111121211122221211111111111111111111111", "positions_angstrom": [[2.121, 7.28, 5.028], [6.543, 8.577, 9.729], [10.264, 1.556, 7.763], [7.518, 1.935, 14.663], [2.691, 8.242, 7.518], [8.355, 8.876, 6.583], [4.831, 10.38, 5.912], [0.05, 10.174, 5.802], [9.44, 0.06, 12.366], [6.27, 8.581, 8.151], [0.687, 0.964, 6.54], [2.947, 9.079, 11.561], [1.332, 2.433, 9.79], [10.127, 7.461, 5.399], [1.412, 6.239, 10.834], [0.096, 8.623, 7.815], [5.405, 4.219, 6.178], [6.11, 5.532, 9.819], [1.073, 3.748, 7.368], [0.381, 2.865, 8.522], [3.674, 9.359, 5.333], [8.419, 3.502, 10.274], [3.021, 3.514, 5.505], [10.408, 6.026, 11.383], [0.8, 4.905, 5.044], [5.935, 2.103, 14.981], [5.383, 0.923, 15.937], [1.528, 1.649, 15.162], [0.868, 6.426, 5.612], [7.211, 4.365, 9.656], [1.425, 3.586, 5.793], [3.498, 0.993, 8.134], [4.831, 1.484, 5.438], [4.603, 10.494, 7.504], [7.924, 9.319, 10.11], [6.742, 6.724, 6.421], [9.913, 8.779, 6.353], [4.023, 2.496, 7.737], [3.371, 0.528, 9.678], [2.025, 4.856, 10.236], [4.841, 2.404, 13.808], [8.734, 4.07, 11.759], [6.857, 8.356, 6.665], [5.237, 5.215, 11.158], [0.754, 3.684, 12.2], [9.662, 3.671, 9.222], [6.723, 7.012, 10.126], [1.055, 6.288, 7.231], [5.279, 5.908, 12.627], [10.032, 4.797, 12.411], [1.317, 7.613, 8.121], [3.183, 7.891, 12.671], [0.813, 2.128, 5.39], [2.332, 6.63, 12.083], [2.126, 0.716, 7.282], [4.336, 0.622, 12.113], [2.277, 1.552, 13.696], [6.137, 9.443, 5.669], [3.191, 2.906, 11.697], [1.418, 7.364, 9.685], [3.997, 10.129, 10.899], [8.051, 1.908, 10.371], [4.369, 5.178, 13.796], [5.452, 5.758, 6.791], [3.647, 1.865, 12.875], [3.242, 7.932, 6.0], [4.287, 6.706, 6.185], [5.313, 9.342, 10.417], [4.372, 2.923, 6.193], [5.309, 5.519, 8.398], [1.844, 3.438, 11.01], [9.964, 5.312, 13.925], [4.274, 9.771, 20.289], [7.829, 5.973, 18.518], [2.56, 3.447, 21.951], [4.31, 4.861, 22.437], [6.049, 8.633, 19.803], [9.584, 3.278, 19.862], [4.31, 10.108, 22.45], [6.064, 5.973, 22.156], [4.062, 5.771, 18.538], [9.559, 3.443, 21.955], [0.81, 4.859, 22.437], [2.608, 8.497, 19.837], [0.904, 6.074, 16.322], [2.56, 0.721, 22.154], [9.551, 8.439, 19.855], [4.309, 8.734, 23.922], [0.787, 0.67, 18.801], [7.806, 3.486, 23.909], [6.333, 9.243, 16.548], [2.161, 0.474, 16.053], [9.561, 2.192, 23.539], [2.559, 8.695, 21.967], [4.306, 3.489, 23.907], [0.811, 10.107, 22.45], [0.862, 9.844, 20.384], [7.658, 8.425, 15.201], [6.14, 10.204, 18.4], [0.754, 5.901, 18.564], [3.756, 5.465, 16.363], [7.812, 4.859, 22.44], [0.81, 6.293, 23.967], [7.789, 7.34, 20.036], [4.31, 1.05, 23.967], [6.057, 3.449, 21.953], [6.058, 8.696, 21.967], [0.778, 2.083, 20.247], [7.843, 4.663, 20.209], [0.811, 1.049, 23.968], [0.813, 3.488, 23.907], [4.512, 2.186, 19.469], [2.56, 7.44, 23.546], [5.966, 4.994, 18.34], [7.816, 6.293, 23.97], [9.56, 0.716, 22.159], [6.062, 0.721, 22.156], [0.683, 4.656, 20.283], [4.436, 7.314, 19.788], [9.626, 9.919, 18.521], [9.666, 1.936, 18.201], [9.561, 5.971, 22.152], [9.558, 8.692, 21.965], [4.31, 6.294, 23.966], [6.176, 3.307, 19.698], [7.809, 10.106, 22.452], [6.06, 2.197, 23.537], [2.415, 4.594, 18.463], [2.641, 3.129, 19.825], [7.044, 2.484, 17.974], [7.801, 9.846, 20.322], [2.561, 2.198, 23.536], [2.475, 7.161, 18.177], [2.559, 5.973, 22.151], [2.3, 1.891, 18.276], [9.524, 4.576, 18.235], [7.967, 0.709, 18.714], [7.81, 1.048, 23.972], [9.562, 7.439, 23.546], [0.81, 8.734, 23.922], [6.062, 7.442, 23.548], [0.779, 7.328, 20.026], [7.805, 8.733, 23.923], [7.949, 5.4, 16.321], [4.264, 4.596, 20.27], [9.4, 6.877, 15.483], [4.379, 9.052, 16.564], [9.554, 7.135, 18.075], [6.044, 3.596, 15.752], [2.216, 5.08, 15.042], [10.368, 1.555, 15.209], [9.032, 10.303, 14.838], [5.891, 5.582, 15.4], [6.552, 7.671, 17.848], [2.275, 9.753, 18.301], [6.714, 5.813, 13.438], [7.868, 2.075, 20.249], [2.701, 8.082, 14.175], [4.035, 0.661, 17.747], [4.757, 7.448, 12.546], [10.437, 8.907, 15.468], [1.819, 3.184, 15.739], [8.478, 3.066, 16.431], [2.236, 8.724, 16.2], [9.309, 0.255, 10.47], [7.997, 0.161, 16.615]]}, "structure_after_r2SCAN": {"cell_angstrom": [10.5, 10.5, 29.0], "elements": "O Si O O O O Si O O O Si O O O Si O O Si O Si O Si O O O Si O Si Si O Si Si O O O O Si O O O O O Si O O O O O Si Si Si Si O O O O O O O O Si O O Si Si Si O O Si O Si O O Hf O Hf Hf Hf Hf O Hf O Hf Hf O O Hf O Hf O Hf O Hf O O Hf O O O Hf O Hf O O O O O O O O O O Hf O O O O O O O O O O O Hf Hf Hf O Hf O O Hf O O O O Hf O Hf O Hf O O O O Dy O O O Po O Po Po O O O O O Dy O O O Dy Dy Po O", "tags": "0101000010011010010001010111010000100011110111101101010110111110100100111122112212211212121122221111122122211221212221111222122111121211122221211111111111111111111111", "positions_angstrom": [[2.121, 7.28, 5.028], [6.515, 8.536, 9.736], [10.264, 1.556, 7.763], [7.678, 2.16, 14.454], [2.691, 8.242, 7.518], [8.355, 8.876, 6.583], [4.831, 10.38, 5.912], [0.05, 10.174, 5.802], [9.628, -0.002, 12.2], [6.27, 8.581, 8.151], [0.687, 0.964, 6.54], [2.902, 9.137, 11.583], [1.336, 2.434, 9.773], [10.127, 7.461, 5.399], [1.375, 6.236, 10.783], [0.096, 8.623, 7.815], [5.405, 4.219, 6.178], [6.124, 5.498, 9.804], [1.073, 3.748, 7.368], [0.381, 2.865, 8.522], [3.674, 9.359, 5.333], [8.436, 3.453, 10.269], [3.021, 3.514, 5.505], [10.37, 5.996, 11.301], [0.8, 4.905, 5.044], [6.095, 2.277, 14.764], [5.535, 1.073, 15.687], [1.702, 1.843, 14.984], [0.868, 6.426, 5.612], [7.214, 4.317, 9.671], [1.425, 3.586, 5.793], [3.498, 0.993, 8.134], [4.831, 1.484, 5.438], [4.603, 10.494, 7.504], [7.852, 9.318, 10.192], [6.742, 6.724, 6.421], [9.913, 8.779, 6.353], [4.023, 2.496, 7.737], [3.331, 0.507, 9.657], [2.014, 4.888, 10.138], [5.053, 2.537, 13.53], [8.796, 3.981, 11.751], [6.857, 8.356, 6.665], [5.194, 5.195, 11.089], [0.853, 3.745, 12.162], [9.659, 3.671, 9.202], [6.751, 6.972, 10.098], [1.055, 6.288, 7.231], [5.257, 5.912, 12.544], [10.061, 4.785, 12.382], [1.317, 7.613, 8.121], [3.174, 7.883, 12.601], [0.813, 2.128, 5.39], [2.282, 6.64, 12.033], [2.126, 0.716, 7.282], [4.439, 0.653, 12.005], [2.436, 1.675, 13.514], [6.137, 9.443, 5.669], [3.309, 2.963, 11.5], [1.39, 7.408, 9.685], [3.982, 10.121, 10.872], [8.106, 1.849, 10.314], [4.342, 5.215, 13.693], [5.452, 5.758, 6.791], [3.805, 1.964, 12.704], [3.242, 7.932, 6.0], [4.287, 6.706, 6.185], [5.231, 9.259, 10.358], [4.372, 2.923, 6.193], [5.309, 5.519, 8.398], [1.901, 3.474, 10.942], [9.988, 5.349, 13.871], [4.362, 10.021, 20.025], [7.903, 6.205, 18.313], [2.642, 3.686, 21.71], [4.392, 5.1, 22.196], [6.132, 8.873, 19.576], [9.667, 3.507, 19.637], [4.392, 10.348, 22.21], [6.147, 6.212, 21.916], [4.147, 6.01, 18.338], [9.641, 3.682, 21.714], [0.892, 5.098, 22.196], [2.695, 8.736, 19.627], [0.996, 6.3, 16.154], [2.642, 0.96, 21.914], [9.631, 8.679, 19.629], [4.391, 8.974, 23.682], [0.88, 0.909, 18.578], [7.888, 3.725, 23.669], [6.426, 9.467, 16.294], [2.319, 0.649, 15.857], [9.643, 2.432, 23.298], [2.641, 8.934, 21.726], [4.389, 3.728, 23.667], [0.893, 10.346, 22.21], [0.952, 10.076, 20.144], [7.789, 8.629, 14.985], [6.237, 10.424, 18.148], [0.832, 6.124, 18.346], [3.864, 5.72, 16.203], [7.894, 5.098, 22.2], [0.892, 6.532, 23.727], [7.873, 7.572, 19.809], [4.393, 1.289, 23.726], [6.139, 3.688, 21.712], [6.14, 8.936, 21.726], [0.862, 2.317, 20.012], [7.918, 4.894, 19.965], [0.893, 1.288, 23.728], [0.895, 3.727, 23.667], [4.611, 2.418, 19.218], [2.643, 7.679, 23.306], [6.042, 5.228, 18.067], [7.898, 6.532, 23.73], [9.642, 0.955, 21.919], [6.144, 0.96, 21.916], [0.759, 4.884, 20.044], [4.532, 7.555, 19.568], [9.729, 10.149, 18.286], [9.76, 2.17, 17.958], [9.644, 6.21, 21.912], [9.64, 8.932, 21.725], [4.392, 6.533, 23.726], [6.266, 3.528, 19.461], [7.891, 10.346, 22.212], [6.143, 2.436, 23.297], [2.494, 4.83, 18.24], [2.728, 3.361, 19.591], [7.154, 2.72, 17.734], [7.887, 10.08, 20.076], [2.643, 2.437, 23.296], [2.562, 7.401, 17.971], [2.641, 6.212, 21.911], [2.398, 2.121, 18.046], [9.606, 4.803, 17.996], [8.058, 0.931, 18.477], [7.893, 1.287, 23.732], [9.644, 7.678, 23.306], [0.893, 8.974, 23.682], [6.144, 7.681, 23.307], [0.843, 7.564, 19.78], [7.888, 8.972, 23.683], [8.004, 5.599, 16.12], [4.359, 4.819, 20.028], [9.51, 7.095, 15.369], [4.482, 9.227, 16.31], [9.609, 7.365, 17.81], [6.091, 3.745, 15.566], [2.34, 5.316, 14.892], [10.545, 1.756, 15.013], [9.193, 10.507, 14.668], [6.003, 5.715, 15.295], [6.633, 7.885, 17.603], [2.383, 9.991, 18.092], [6.712, 5.868, 13.294], [7.953, 2.3, 20.01], [2.75, 7.979, 14.127], [4.133, 0.871, 17.538], [4.736, 7.454, 12.404], [10.573, 9.108, 15.284], [2.069, 3.373, 15.492], [8.632, 3.283, 16.235], [2.329, 8.884, 16.086], [9.306, 0.183, 10.339], [8.129, 0.376, 16.391]]}, "notes_on_the_results": {"known_limit": "Where our DFT code holds a lanthanide's 4f shell in the core, it uses pslibrary's PAW files with an added f projector. That projector was set by agreement with VASP, so a repeat in VASP isn't wholly independent. "}, "run_times": ["melt and quench of 2 cells with the learned potential PET-MAD, 64 runs (166 atoms): 2,064 to 7,037 s each on 4 vCPUs (AMD EPYC, Intel Xeon).", "r²SCAN relaxation in our DFT code, 128 runs (166 atoms): 518 to 2,985 s each on 16 vCPUs (AMD EPYC, Intel Xeon).", "HSE06 single point in our DFT code, 4 runs (166 atoms): 875 to 1,582 s each on 16 vCPUs (AMD EPYC, Intel Xeon)."]}